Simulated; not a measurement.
{"formula": "Pd3Au2Zn", "space_group": "Cmmm", "property": "Mössbauer parameters", "of": {"nucleus": "197Au"}, "method": {"name": "r²SCAN", "program": "dft", "known_error": "Those of linear gold(I) were 11 to 38% too small, and those of square-planar gold(III) up to 1.9 mm/s off, most of all where the measured one is near zero."}, "notes": ["Spin–orbit coupling is left out, which can move the gradients at and beside Au. In our tests it moved some heavy elements' by next to nothing, and Bi's in Bi₂Se₃ by over half."], "caution": "Some of these results are doubtful; see the notes after them.", "structure": {"cell": {"a": 4.274, "b": 12.841, "c": 6.795}, "sites": [["Pd", "4k", 0, 0, 0.2582], ["Pd", "8n", 0, 0.3267, 0.2743], ["Au", "2b", 0.5, 0, 0], ["Au", "2c", 0.5, 0, 0.5], ["Au", "4i", 0, 0.1672, 0], ["Zn", "4j", 0, 0.1608, 0.5]], "relaxed_in": "r²SCAN", "starting_structure": "a calculated one from the Alexandria database"}, "values": {"sites": {"Au1": {"isomer_shift_mm_per_s": null, "quadrupole_splitting_mm_per_s": -0.52, "Vzz_1e21_V_per_m2": -4.91, "asymmetry": 0.15, "Vzz_axis": "along a"}, "Au2": {"isomer_shift_mm_per_s": null, "quadrupole_splitting_mm_per_s": 0.17, "Vzz_1e21_V_per_m2": 1.53, "asymmetry": 0.34, "Vzz_axis": "along c"}, "Au3": {"isomer_shift_mm_per_s": null, "quadrupole_splitting_mm_per_s": -0.22, "Vzz_1e21_V_per_m2": -1.99, "asymmetry": 0.41, "Vzz_axis": "along b"}}}, "ground_state": {"method": "r²SCAN", "program": "dft", "energy_above_hull_meV_per_atom": 10, "magnetic_order": "none"}, "notes_on_the_results": {"notes": ["The parameters are for atoms at rest. Velocities are for the γ ray of 77.3 keV. The splitting has the sign of eQVzz, for the ground level's tabulated quadrupole moment Q of +547 mb (Stone, IAEA, INDC(NDS)-0833, 2021). A site's number counts its element's sites in the structure's order.", "At Au1 the isomer shift comes out as +0.52 mm/s.", "At Au2 the isomer shift comes out as +1.72 mm/s.", "At Au2, a coarser mesh of k-points changes the quadrupole splitting by 0.01 mm/s.", "At Au3 the isomer shift comes out as +0.57 mm/s.", "By Löwdin's projections in the DFT code, Au1's d orbitals hold 9.77 electrons, and dxy + dx²−y² − (dxz + dyz)/2 − dz² is +0.02, with z along the axis of Vzz; Au2's d orbitals hold 9.73 electrons, and dxy + dx²−y² − (dxz + dyz)/2 − dz² is −0.02, with z along the axis of Vzz; Au3's d orbitals hold 9.76 electrons, and dxy + dx²−y² − (dxz + dyz)/2 − dz² is 0.00, with z along the axis of Vzz. These counts move charge from anions to cations, so they compare only between sites with like neighbours, and to about 0.03 electron. A positive imbalance makes Vzz more positive, but uneven p orbitals, which aren't counted, often outweigh it.", "The isomer shift is against a source in Pt, from the density at the nucleus by a straight line that is fitted to the measured shifts of 12 sites. It misses those by nearly a fifth of their range, so the shift isn't given as a value."]}, "run_times": {"this_property": ["r²SCAN single point with electric field gradients (12 atoms, 1,050 k-points): 65 s on 4 vCPUs (Intel Xeon).", "r²SCAN single point with electric field gradients on a coarser k-mesh as a check (12 atoms, 480 k-points): 68 s on 4 vCPUs (Intel Xeon).", "r²SCAN single point (12 atoms, 480 k-points): 87 s on 4 vCPUs (Intel Xeon).", "Together these used 15 vCPU-minutes."]}}